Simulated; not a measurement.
{"formula": "K3Mg2Br7", "space_group": "Cmmm", "property": "relaxed structure and formation energy", "method": {"name": "r²SCAN+rVV10", "program": "dft"}, "notes": ["A learned potential took the relaxation's first steps, and DFT finished it. No distortion of lower symmetry was looked for, except any that an order of spins or orbitals brings, so the crystal may be unstable against one.", "The hull is built from a list of measured and predicted phases of these elements, in the same method. Most of those were relaxed by a learned potential and then loosely by DFT, which in a few left the potential's cell as it was.", "A label such as K1 counts that element's sites, in the structure's order.", "The formation energy is relative to bcc K, hcp Mg and solid Br₂.", "Our list of phases has no other structure of this formula, so none was compared.", "The gap of a halide in r²SCAN+rVV10 is typically 25 to 35% too narrow, by our tests."], "structure": {"cell": {"a": 5.323, "b": 26.517, "c": 5.165}, "sites": [["K", "2a", 0, 0, 0], ["K", "4i", 0, 0.1816, 0], ["Mg", "4j", 0, 0.3977, 0.5], ["Br", "2c", 0.5, 0, 0.5], ["Br", "4i", 0, 0.4025, 0], ["Br", "4j", 0, 0.0964, 0.5], ["Br", "4j", 0, 0.3002, 0.5]], "relaxed_in": "r²SCAN+rVV10", "before_relaxation": {"source": "a calculated one from the Alexandria database", "space_group": "Cmmm", "cell": {"a": 5.39, "b": 27.794, "c": 5.293}, "sites": [["K", "2a", 0, 0, 0], ["K", "4i", 0, 0.1744, 0], ["Mg", "4j", 0, 0.4004, 0.5], ["Br", "2c", 0.5, 0, 0.5], ["Br", "4i", 0, 0.4057, 0], ["Br", "4j", 0, 0.0936, 0.5], ["Br", "4j", 0, 0.3068, 0.5]]}}, "values": {"formation_energy_eV_per_atom": -1.794, "energy_above_hull_meV_per_atom": 68, "cohesive_energy_eV_per_atom": 3.19, "band_gap_eV": 4.06, "gap_is_direct": false, "least_direct_gap_eV": 4.32, "density_g_per_cm3": 3.3, "volume_Å3_per_atom": 30.37, "magnetic_order": "none", "dimensions_of_bonding": 3, "is_polar": false, "nearest_neighbours_Å": {"Mg–Br": 2.59, "K–Br": 3.43}, "neighbours": {"K1": "12 Br (4 at 3.63 and 8 at 3.71 Å) [KBr₁₂ cuboctahedron]", "K2": "10 Br at 3.43 to 4.07 Å", "Mg": "6 Br (3 at 2.59, 2 at 2.67 and 1 at 2.71 Å) [MgBr₆ octahedron, angles 87 to 93°]", "Br1, Br2 and Br3": "2 Mg at 2.59 to 2.71 Å (173 to 180° apart) and 4 K at 3.43 to 3.71 Å", "Br4": "1 Mg at 2.59 Å and 6 K (4 at 3.74 and 2 at 4.07 Å)"}, "lowest_mixture_of_other_formulas": [{"formula": "KMgBr3", "space_group": "Pnma", "share_of_atoms": 0.833, "formation_energy_eV_per_atom": -1.839, "structure_is_from": "Alexandria"}, {"formula": "KBr", "space_group": "Fm-3m", "share_of_atoms": 0.167, "formation_energy_eV_per_atom": -1.979, "structure_is_from": "the Materials Project"}], "energy_above_that_mixture_meV_per_atom": 68}, "notes_on_the_results": {"notes": ["Through its 6 Br, Mg shares corners with 5 Mg (Mg–Br–Mg 173 to 180°). That count leaves out K.", "The crystal's strongest bonds, judged by their lengths, formed layers before its relaxation, and now form a three-dimensional network. A bond that joins them, K–Br, has shortened from 4.53 to 4.07 Å.", "No moments survive from a start with parallel spins.", "The band gap is indirect, from a point near k = (0.42, 0, 0.36) to Γ. The least direct gap lies at Γ. Here k is in the reciprocal axes of the conventional cell."], "on_the_method": {"known_error": "On compounds with a large volume per atom in our tests, it missed measured formation enthalpies by 0.06 eV per atom and volumes by 1.7% on average. Its competing phases and elements may have used any of our builds. Put on one zero, their energies agreed within 0.13 meV per atom in nine of ten, but about one magnetic run in fifty ended in another state."}}, "run_times": {"relaxation_and_ground_state": ["The learned potential PET-MAD, first guess at the structure, which DFT may not use (12 atoms): 10 s on 4 vCPUs (AMD EPYC).", "r²SCAN+rVV10 single point, 2 runs (12 atoms): 17 s (36 k-points, spin-polarised) and 29 s (100 k-points) on 4 vCPUs (Intel Xeon).", "r²SCAN+rVV10 relaxation (12 atoms, 36 k-points, 7 steps): 15 s on 16 vCPUs (Intel Xeon).", "r²SCAN+rVV10 single point with band energies (12 atoms, 36 k-points, bands at 48 k-points): 10 s on 16 vCPUs (Intel Xeon).", "r²SCAN+rVV10 single point with band energies, 2 runs (12 atoms, 36 k-points): 17 s (bands at 23 k-points) and 24 s (bands at 15 k-points) on 4 vCPUs (Intel Xeon).", "Together these used 13 vCPU-minutes."]}}